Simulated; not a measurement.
{"material": "KTa₀.₅Nb₀.₅O₃/BiAl₀.₅Y₀.₅O₃ on SrTiO₃(001)", "family": "junctions of perovskite oxides", "design": {"substrate": "SrTiO3", "face": "001", "first": "KTa0.5Nb0.5O3", "second": "BiAl0.5Y0.5O3"}, "junction": "KTa₀.₅Nb₀.₅O₃/BiAl₀.₅Y₀.₅O₃ on SrTiO₃(001)", "structure": "perovskite", "substrate": "SrTiO₃", "face": "(001)", "method": {"program": "dft", "version": "0.2.0 for most permittivities and relaxations of superlattices", "settings": "PAW at 520 eV. Each layer is relaxed in r²SCAN as a strained bulk crystal. Its band edges are those of a dielectric-dependent hybrid, which is PBE0 with its share of exact exchange set once to the inverse of the layer's electronic permittivity in r²SCAN. r²SCAN adds the shifts from a finer k-mesh and from spin–orbit coupling. The potentials at the atoms of an r²SCAN superlattice line up the two layers, whose middles are held while the interfaces relax, and the barriers are the mean of its two interfaces'."}, "check_against_measurements": {"summary": "The barrier for holes was compared with five measured junctions (Schafranek et al., 2011; Treske et al., 2015; Baniecki et al., 2017; Kim et al., 2019; Hoffmann et al., 2026), which are too few for a verdict. Two of the five are photoemission values that their authors think 0.3 and 0.4 eV too small, and two more junctions were left out since laboratories disagree. Its mean error was 0.58 eV in a value, more than the measured values' mean size of 0.34 eV, and 0.43 eV in a change between two junctions, which beats predicting no change (0.73 eV) only through one of the five. Two barriers calculated as 1.1 eV were measured as 0.16 and 0.30 eV, and one calculated as −0.54 eV as 0.15 eV. HSE06, which hadn't been chosen beforehand, did better on the same five, with 0.37 eV in a value and 0.16 eV in a change. The barrier for electrons did worse than predicting no change, with a mean error of 1.2 eV on six junctions, whose values were derived from valence offsets and gaps, or from tunnelling fits that their authors call underestimates (Kim et al., 2017 and 2019; Cho et al., 2021). Alloys and the gaps are unchecked.", "properties": {"barrier for holes": {"bar": "missed, with too few cases, an error in a change of 0.43 eV, against a bar of 0.35 and 0.73 for predicting no change, and an error in a value of 0.58 eV, against a bar of 0.17", "least_change_taken_as_resolved": "0.75 eV"}}, "failed": {"barrier for electrons": "an error in a change of 0.83 eV, against a bar of 0.13 and 0.27 for predicting no change"}}, "warnings": "An alloy is one small ordered cell, the interfaces are undoped, and the atoms don't vibrate. Whether a layer could be grown, or would relax its strain, separate or take another structure, is untested. Each bulk layer keeps a centre of inversion, so a ferroelectric is calculated unpolarised. The superlattice's free planes can polarise. In five junctions with a titanate, barring their moves in the plane changed the r²SCAN line-up by up to 0.05 eV. Relaxed in the DFT code's r²SCAN, eleven alloys' lattice constants lay from 0.1% below to 0.8% above the interpolated ones, so an alloy's strains can be out by that much. Two B cations in equal amounts are in rock-salt order, whose gap may be far from a random alloy's. The layers share an AO plane at one interface and a BO₂ plane at the other, and the barriers are the mean of the two. Those planes leave no charge even where the cations' valences differ, so any electron gas is left out.", "definitions": "The barrier for electrons is the second layer's conduction edge less the first's, and that for holes is the first's valence edge less the second's. Of the four methods, the last is the result, and the only one that the check against measurements speaks of. The substrate only sets the lattice in the plane. Strain is positive under tension, against a lattice that in an alloy is interpolated linearly between calculated ones.", "barriers_from_the_first_layer_into_the_second_eV": {"r²SCAN": {"electrons": 0.679, "holes": -0.126}, "HSE06": {"electrons": 0.587, "holes": -0.297}, "dielectric-dependent hybrid": {"electrons": 0.566, "holes": -0.287}, "that hybrid with spin–orbit coupling": {"electrons": 0.334, "holes": -0.248}}, "calculated_alignment": "staggered (type II)", "layers": [{"material": "KTa₀.₅Nb₀.₅O₃", "is_an_ordered_model_of_an_alloy": true, "strains_along_the_cell_vectors_in_the_plane_percent": [-2.18, -2.18], "principal_strains_in_the_plane_percent": [-2.18, -2.18], "strain_along_the_growth_percent": 0.86, "mean_bonds_A": {"Ta–O": 1.972, "Nb–O": 1.974}, "mean_B_O_B_angles_degrees": {"in the plane": 179.9, "across the plane": 180.0}, "electronic_permittivity_r2scan": 5.23, "share_of_exact_exchange": 0.191, "orbitals_of_the_edges_r2scan": {"valence": {"O 2p": 0.999}, "conduction": {"Ta 5d": 0.428, "Nb 4d": 0.568}}, "gap_eV": {"r²SCAN": 2.3, "HSE06": 3.226, "dielectric-dependent hybrid": 3.461, "that hybrid with spin–orbit coupling": 3.378}, "structure_before_relaxing_A": {"symbols": ["O", "O", "O", "O", "O", "O", "O", "O", "O", "O", "O", "O", "Ta", "Nb", "Nb", "Ta", "K", "K", "K", "K"], "cell": [[5.524, 0.0, 0.0], [0.0, 5.524, 0.0], [0.0, 0.0, 8.092222]], "positions": [[1.2429, 1.5191, -0.202307], [4.0049, 1.2429, 0.202307], [1.5191, 4.2811, -0.202307], [4.2811, 4.0049, 0.202307], [0.276198, 0.0, 2.023055], [2.485802, 2.762, 2.023055], [1.2429, 1.5191, 4.248418], [4.0049, 1.2429, 3.843804], [1.5191, 4.2811, 4.248418], [4.2811, 4.0049, 3.843804], [-0.276198, 0.0, 6.069166], [3.038198, 2.762, 6.069166], [0.0, 0.0, 0.0], [2.762, 2.762, 0.0], [0.0, 0.0, 4.046111], [2.762, 2.762, 4.046111], [2.762, 0.0, 2.023055], [0.0, 2.762, 2.023055], [2.762, 0.0, 6.069166], [0.0, 2.762, 6.069166]]}, "structure_after_relaxing_A": {"symbols": ["O", "O", "O", "O", "O", "O", "O", "O", "O", "O", "O", "O", "Ta", "Nb", "Nb", "Ta", "K", "K", "K", "K"], "cell": [[5.524, 0.0, 0.0], [0.0, 5.524, 0.0], [0.000159, 0.0, 8.055068]], "positions": [[1.381514, 1.382633, 8.055112], [4.141329, 1.381298, -6.7e-05], [1.382831, 4.142702, 8.055135], [4.142646, 4.141367, -4.4e-05], [-2.8e-05, -3.6e-05, 2.007896], [2.762108, 2.761964, 2.019638], [1.379409, 1.380702, 4.027467], [4.143434, 1.379367, 4.027578], [1.380726, 4.144633, 4.02749], [4.144751, 4.143298, 4.027601], [5.524188, 3.6e-05, 6.047172], [2.762051, 2.762036, 6.03543], [0.0, -0.0, 0.0], [2.762, 2.762, 0.0], [8e-05, -0.0, 4.027534], [2.76208, 2.762, 4.027534], [2.762051, -1.1e-05, 2.01378], [2.8e-05, 2.761989, 2.013754], [2.762108, 1.1e-05, 6.041288], [0.000131, 2.762011, 6.041314]]}}, {"material": "BiAl₀.₅Y₀.₅O₃", "is_an_ordered_model_of_an_alloy": true, "strains_along_the_cell_vectors_in_the_plane_percent": [-2.4, -2.4], "principal_strains_in_the_plane_percent": [-2.4, -2.4], "strain_along_the_growth_percent": 4.54, "mean_bonds_A": {"Al–O": 1.911, "Y–O": 2.24}, "mean_B_O_B_angles_degrees": {"in the plane": 147.8, "across the plane": 152.6}, "electronic_permittivity_r2scan": 5.4, "share_of_exact_exchange": 0.185, "orbitals_of_the_edges_r2scan": {"valence": {"O 2p": 0.814, "Bi 6s": 0.14, "Bi 6p": 0.034}, "conduction": {"O 2s": 0.109, "O 2p": 0.106, "Y 5s": 0.032, "Y 4d": 0.22, "Bi 6s": 0.035, "Bi 6p": 0.495}}, "gap_eV": {"r²SCAN": 2.854, "HSE06": 3.516, "dielectric-dependent hybrid": 3.741, "that hybrid with spin–orbit coupling": 3.463}, "structure_before_relaxing_A": {"symbols": ["O", "O", "O", "O", "O", "O", "O", "O", "O", "O", "O", "O", "Al", "Y", "Y", "Al", "Bi", "Bi", "Bi", "Bi"], "cell": [[5.524, 0.0, 0.0], [0.0, 5.524, 0.0], [0.0, 0.0, 8.122673]], "positions": [[1.2429, 1.5191, -0.203053], [4.0049, 1.2429, 0.203053], [1.5191, 4.2811, -0.203053], [4.2811, 4.0049, 0.203053], [0.276219, 0.0, 2.030668], [2.485781, 2.762, 2.030668], [1.5191, 1.2429, 4.26439], [4.2811, 1.5191, 3.858284], [1.2429, 4.0049, 4.26439], [4.0049, 4.2811, 3.858284], [-0.276219, 0.0, 6.092005], [3.038219, 2.762, 6.092005], [0.0, 0.0, 0.0], [2.762, 2.762, 0.0], [0.0, 0.0, 4.061337], [2.762, 2.762, 4.061337], [2.762, 0.0, 2.030668], [0.0, 2.762, 2.030668], [2.762, 0.0, 6.092005], [0.0, 2.762, 6.092005]]}, "structure_after_relaxing_A": {"symbols": ["O", "O", "O", "O", "O", "O", "O", "O", "O", "O", "O", "O", "Al", "Y", "Y", "Al", "Bi", "Bi", "Bi", "Bi"], "cell": [[5.524, 0.0, 0.0], [0.0, 5.524, 0.0], [0.04225, -0.703627, 8.368506]], "positions": [[0.959785, 0.908602, 8.218964], [4.052543, 1.045801, 0.526654], [1.513706, 3.774573, 7.841852], [4.606465, 3.911772, 0.149542], [0.478053, 0.037261, 1.932049], [2.305072, 2.372926, 2.252203], [1.86559, 0.797958, 4.333794], [4.254582, 1.364386, 3.657599], [1.311668, 3.455987, 4.710907], [3.70066, 4.022415, 4.034711], [5.088196, -0.740888, 6.436456], [3.261178, 2.447448, 6.116302], [0.0, 0.0, -0.0], [2.762, 2.762, -0.0], [0.021125, -0.351813, 4.184253], [2.783125, 2.410187, 4.184253], [2.784158, 0.112035, 2.311105], [-0.001033, 2.298152, 1.873148], [2.782091, -0.815661, 6.057401], [0.043283, 2.522221, 6.495358]]}}], "superlattice": {"thicknesses_A": {"BiAl₀.₅Y₀.₅O₃": 23.0, "KTa₀.₅Nb₀.₅O₃": 26.2}, "atoms_held": [1, 3, 6, 8, 11, 14, 17, 20, 23, 26, 29, 31, 34, 36, 39, 42, 45, 48, 51, 53, 56, 59, 63, 66, 70, 73, 76, 79, 82, 85, 89, 92, 95, 98, 102, 105, 108, 111, 115, 118], "structure_before_relaxing_A": {"symbols": ["O", "O", "O", "O", "O", "O", "O", "O", "O", "O", "O", "O", "O", "O", "O", "O", "O", "O", "O", "O", "O", "O", "O", "O", "O", "O", "O", "O", "O", "O", "O", "O", "O", "Al", "Al", "Al", "Y", "Y", "Y", "Y", "Y", "Al", "Al", "Al", "Bi", "Bi", "Bi", "Bi", "Bi", "Bi", "Bi", "Bi", "Bi", "Bi", "Bi", "O", "O", "O", "O", "O", "O", "O", "O", "O", "O", "O", "O", "O", "O", "O", "O", "O", "O", "O", "O", "O", "O", "O", "O", "O", "O", "O", "O", "O", "O", "O", "O", "O", "O", "O", "O", "O", "O", "O", "Ta", "Ta", "Ta", "Nb", "Nb", "Nb", "Nb", "Nb", "Nb", "Nb", "Ta", "Ta", "Ta", "K", "K", "K", "K", "K", "K", "K", "K", "K", "K", "K", "K", "K"], "cell": [[5.524, 0.0, 0.0], [0.0, 5.524, 0.0], [0.116704, -1.934974, 49.192362]], "positions": [[1.034239, -0.322746, 49.042821], [0.959785, 0.908602, 8.218964], [1.002035, 0.204975, 16.58747], [4.094793, 0.342174, 8.89516], [4.137043, -0.361453, 17.263666], [1.58816, 2.543226, 48.665709], [1.513706, 3.774573, 7.841852], [1.555956, 3.070946, 16.210358], [4.648715, 3.208145, 8.518048], [4.690965, 2.504518, 16.886554], [0.478053, 0.037261, 1.932049], [0.520303, 4.857634, 10.300555], [0.562553, 4.154007, 18.669061], [2.305072, 2.372926, 2.252203], [2.347322, 1.669299, 10.620709], [2.389572, 0.965672, 18.989215], [1.86559, 0.797958, 4.333794], [1.90784, 0.094331, 12.7023], [1.95009, -0.609296, 21.070806], [4.254582, 1.364386, 3.657599], [4.296832, 0.660759, 12.026105], [4.339082, -0.042868, 20.394611], [1.311668, 3.455987, 4.710907], [1.353918, 2.75236, 13.079413], [1.396168, 2.048733, 21.447919], [3.70066, 4.022415, 4.034711], [3.74291, 3.318788, 12.403217], [3.78516, 2.615161, 20.771723], [5.088196, 4.783112, 6.436456], [5.130446, 4.079485, 14.804962], [3.261178, 2.447448, 6.116302], [3.303428, 1.743821, 14.484808], [3.345678, 1.040194, 22.853314], [0.0, -0.0, 0.0], [0.04225, 4.820373, 8.368506], [0.0845, 4.116746, 16.737012], [2.80425, 2.058373, 8.368506], [2.8465, 1.354746, 16.737012], [0.021125, 5.172187, 4.184253], [0.063375, 4.46856, 12.552759], [0.105625, 3.764933, 20.921265], [2.783125, 2.410187, 4.184253], [2.825375, 1.70656, 12.552759], [2.867625, 1.002933, 20.921265], [2.784158, 0.112035, 2.311105], [2.826408, 4.932408, 10.679611], [2.868658, 4.228781, 19.048117], [5.522967, 2.298152, 1.873148], [0.041217, 1.594525, 10.241654], [0.083467, 0.890898, 18.61016], [2.782091, 4.708339, 6.057401], [2.824341, 4.004712, 14.425907], [0.043283, 2.522221, 6.495358], [0.085533, 1.818594, 14.863864], [0.127783, 1.114967, 23.23237], [1.497582, -0.552341, 25.027203], [1.497741, -0.552341, 33.08227], [1.4979, -0.552341, 41.137338], [4.257556, -0.553676, 25.027092], [4.257715, -0.553676, 33.08216], [4.257874, -0.553676, 41.137228], [4.258033, -0.553676, 49.192296], [1.498899, 2.207728, 25.027226], [1.499058, 2.207728, 33.082294], [1.499217, 2.207728, 41.137362], [4.258873, 2.206393, 25.027114], [4.259032, 2.206393, 33.082182], [4.259191, 2.206393, 41.13725], [4.25935, 2.206393, 49.192318], [0.116199, 3.58899, 27.035054], [0.116358, 3.58899, 35.090122], [0.116517, 3.58899, 43.145191], [2.878335, 0.82699, 27.046796], [2.878494, 0.82699, 35.101865], [2.878653, 0.82699, 43.156933], [1.495636, -0.554272, 29.054626], [1.495795, -0.554272, 37.109694], [1.495954, -0.554272, 45.164762], [4.259661, -0.555607, 29.054736], [4.25982, -0.555607, 37.109804], [4.259979, -0.555607, 45.164872], [1.496953, 2.209659, 29.054649], [1.497112, 2.209659, 37.109717], [1.497271, 2.209659, 45.164784], [4.260978, 2.208324, 29.05476], [4.261137, 2.208324, 37.109828], [4.261296, 2.208324, 45.164896], [0.116256, 3.589062, 23.019263], [0.116415, 3.589062, 31.074331], [0.116574, 3.589062, 39.129399], [0.116733, 3.589062, 47.184466], [2.878278, 0.827062, 31.062589], [2.878437, 0.827062, 39.117656], [2.878596, 0.827062, 47.172724], [0.116227, 3.589026, 25.027159], [0.116386, 3.589026, 33.082227], [0.116545, 3.589026, 41.137294], [2.878227, 0.827026, 25.027159], [2.878386, 0.827026, 33.082227], [2.878545, 0.827026, 41.137294], [2.762, 2.762, 0.0], [0.116307, 3.589026, 29.054693], [0.116466, 3.589026, 37.10976], [0.116625, 3.589026, 45.164828], [2.878307, 0.827026, 29.054693], [2.878466, 0.827026, 37.10976], [2.878625, 0.827026, 45.164828], [2.878278, 3.589015, 27.040939], [2.878437, 3.589015, 35.096006], [2.878596, 3.589015, 43.151075], [0.116255, 0.827015, 27.040913], [0.116414, 0.827015, 35.09598], [0.116573, 0.827015, 43.151049], [2.878176, 3.589037, 23.013378], [2.878335, 3.589037, 31.068446], [2.878494, 3.589037, 39.123514], [2.878653, 3.589037, 47.178583], [0.116358, 0.827037, 31.068472], [0.116517, 0.827037, 39.123541], [0.116676, 0.827037, 47.178608]]}, "structure_after_relaxing_A": {"symbols": ["O", "O", "O", "O", "O", "O", "O", "O", "O", "O", "O", "O", "O", "O", "O", "O", "O", "O", "O", "O", "O", "O", "O", "O", "O", "O", "O", "O", "O", "O", "O", "O", "O", "Al", "Al", "Al", "Y", "Y", "Y", "Y", "Y", "Al", "Al", "Al", "Bi", "Bi", "Bi", "Bi", "Bi", "Bi", "Bi", "Bi", "Bi", "Bi", "Bi", "O", "O", "O", "O", "O", "O", "O", "O", "O", "O", "O", "O", "O", "O", "O", "O", "O", "O", "O", "O", "O", "O", "O", "O", "O", "O", "O", "O", "O", "O", "O", "O", "O", "O", "O", "O", "O", "O", "O", "Ta", "Ta", "Ta", "Nb", "Nb", "Nb", "Nb", "Nb", "Nb", "Nb", "Ta", "Ta", "Ta", "K", "K", "K", "K", "K", "K", "K", "K", "K", "K", "K", "K", "K"], "cell": [[5.524, 0.0, 0.0], [0.0, 5.524, 0.0], [0.116704, -1.934974, 49.192362]], "positions": [[1.454186, -0.598497, 49.213607], [0.959785, 0.908602, 8.218964], [1.001584, 0.161915, 16.664415], [4.094793, 0.342174, 8.89516], [4.119588, -0.398176, 17.237079], [1.54021, 2.18109, 49.239062], [1.513706, 3.774573, 7.841852], [1.547139, 3.04667, 16.182385], [4.648715, 3.208145, 8.518048], [4.71699, 2.432983, 16.898507], [0.381674, 0.030389, 1.987114], [0.520303, 4.857634, 10.300555], [0.479797, 3.98164, 18.65929], [2.405889, 2.432873, 2.170951], [2.347322, 1.669299, 10.620709], [2.383255, 1.502205, 18.846625], [1.889662, 0.861787, 4.2374], [1.90784, 0.094331, 12.7023], [1.87757, -0.442456, 20.705881], [4.33244, 1.506266, 3.651782], [4.296832, 0.660759, 12.026105], [4.397884, 0.269439, 20.862883], [1.305041, 3.504455, 4.676835], [1.353918, 2.75236, 13.079413], [1.178378, 2.058833, 21.175554], [3.668147, 4.128962, 3.991794], [3.74291, 3.318788, 12.403217], [3.714648, 2.748621, 20.668878], [5.077891, 4.789637, 6.440156], [5.130446, 4.079485, 14.804962], [3.262617, 2.506299, 6.085859], [3.303428, 1.743821, 14.484808], [3.068715, 1.091296, 23.038161], [0.043866, -0.127991, 0.056489], [0.04225, 4.820373, 8.368506], [0.057262, 4.091276, 16.766491], [2.80425, 2.058373, 8.368506], [2.859801, 1.258906, 16.672874], [-0.002801, 5.257731, 4.202226], [0.063375, 4.46856, 12.552759], [0.015824, 3.90977, 20.884787], [2.809356, 2.476662, 4.117786], [2.825375, 1.70656, 12.552759], [2.746838, 1.170916, 20.780006], [2.705212, 0.155913, 2.218985], [2.826408, 4.932408, 10.679611], [2.714922, 3.862006, 19.019616], [5.51367, 2.331643, 1.858766], [0.041217, 1.594525, 10.241654], [0.095771, 0.981091, 18.561192], [2.762515, 4.723077, 6.036185], [2.824341, 4.004712, 14.425907], [0.040185, 2.553166, 6.47373], [0.085533, 1.818594, 14.863864], [-0.106224, 1.206124, 22.694941], [1.378516, -0.433581, 24.884296], [1.497741, -0.552341, 33.08227], [1.509472, -0.56232, 41.155148], [4.11778, -0.557874, 25.05208], [4.257715, -0.553676, 33.08216], [4.253552, -0.56204, 41.164748], [4.321589, -0.692767, 49.561933], [1.475618, 2.317903, 25.018507], [1.499058, 2.207728, 33.082294], [1.509754, 2.182633, 41.156899], [4.275643, 2.192455, 25.206222], [4.259032, 2.206393, 33.082182], [4.254212, 2.18142, 41.165745], [4.356236, 2.069771, 49.461845], [0.12158, 3.68586, 27.049952], [0.116358, 3.58899, 35.090122], [0.134863, 3.558709, 43.158723], [2.789051, 0.846693, 27.077155], [2.878494, 0.82699, 35.101865], [2.867937, 0.788388, 43.222272], [1.468555, -0.526333, 29.103637], [1.495795, -0.554272, 37.109694], [1.51538, -0.609939, 45.286666], [4.236036, -0.518144, 29.067143], [4.25982, -0.555607, 37.109804], [4.274751, -0.602678, 45.236457], [1.455824, 2.243758, 29.076065], [1.497112, 2.209659, 37.109717], [1.511861, 2.154815, 45.286969], [4.228828, 2.255204, 29.04099], [4.261137, 2.208324, 37.109828], [4.271959, 2.155216, 45.227], [-0.158436, 3.403172, 23.098651], [0.0914, 3.603069, 31.081592], [0.116574, 3.589062, 39.129399], [0.062463, 3.508621, 47.302251], [2.870141, 0.852586, 31.077547], [2.878437, 0.827062, 39.117656], [2.977809, 0.757999, 47.29239], [0.031753, 3.721249, 25.116121], [0.116386, 3.589026, 33.082227], [0.118979, 3.572862, 41.235815], [2.824205, 0.972207, 24.970364], [2.878386, 0.827026, 33.082227], [2.878952, 0.810702, 41.070736], [2.729622, 2.771529, -0.031485], [0.092264, 3.635508, 29.11239], [0.116466, 3.589026, 37.10976], [0.113826, 3.539844, 45.406248], [2.849109, 0.869146, 29.02982], [2.878466, 0.827026, 37.10976], [2.884477, 0.780529, 45.110723], [2.832749, 3.649782, 27.069849], [2.878437, 3.589015, 35.096006], [2.883379, 3.5536, 43.198463], [0.07897, 0.896802, 27.072802], [0.116414, 0.827015, 35.09598], [0.120008, 0.796758, 43.197084], [2.7251, 3.797196, 22.93216], [2.864283, 3.608427, 31.079475], [2.878494, 3.589037, 39.123514], [2.886098, 3.558526, 47.304254], [0.101672, 0.8483, 31.080163], [0.116517, 0.827037, 39.123541], [0.127713, 0.758343, 47.275942]]}}, "run_times": ["r²SCAN relaxation of a strained layer in the DFT code, 4 runs (20 atoms): 36 to 70 s each on 16 vCPUs (AMD EPYC, Intel Xeon).", "r²SCAN bands and permittivity of a strained layer in the DFT code (20 atoms): 442 s on 16 vCPUs (AMD EPYC).", "r²SCAN, HSE06, dielectric-dependent hybrid and spin–orbit levels of a strained layer in the DFT code, 2 runs (20 atoms): 171 to 186 s each on 16 vCPUs (AMD EPYC, Intel Xeon).", "r²SCAN bands and permittivity of a strained layer in the DFT code (20 atoms): 159 s on 16 vCPUs (Intel Xeon).", "r²SCAN relaxation of the superlattice (120 atoms): 1,421 s on 16 vCPUs (Intel Xeon)."]}